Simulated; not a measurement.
{"formula": "Cu2CdGeSe2S2", "space_group": "C2", "property": "core-level shift in X-ray photoemission", "of": {"line": "Cu 2p", "reference": "copper, in space group 225"}, "method": {"name": "r²SCAN without spin–orbit coupling, with a core electron taken out of one atom in a supercell of 48 atoms, and the valence electrons relaxed (ΔSCF). Our own script subtracts the reference crystal's result", "program": "VASP 6.6.1, with our DFT code and pydefect 0.10.1 for a charged supercell's images", "known_error": "In our tests on 31 lines of mostly covalent crystals with a gap and no oxygen or halogen, it missed the measured shifts by 0.3 eV on average, usually too high, and by about 0.9 in diamond, AlN and ZnS, while in ionic oxides most shifts were about 1 eV too high."}, "notes": ["The hole leaves the supercell charged. The screening part includes a correction of +0.21 eV for its periodic images, with the electrons' permittivity of 9.3 to 10.4 that our DFT code gives in r²SCAN.", "Counted from the valence band's top, as the known error's measurements of such crystals are too, a shift tells as much of that top as of the atom's charge. Counted from the Fermi level, as most spectra are, the line would lie higher by up to that top's real distance from the conduction band. The top is r²SCAN's, whose error differs between kinds of state, so a small shift between two crystals with unlike tops may be the functional's.", "A positive shift is a higher binding energy than the reference's. The initial-state part is from the level's depth in the ground state, and the screening part is positive where the hole is screened less well than in the reference. Satellites, vibrations and surfaces are left out.", "The level's depth is from the crystal's own cell, and the screening part from two runs of the supercell with the same settings, with the hole and without. There the hole's atom is a species of its own, and the others may have softer PAW files.", "The reference was calculated at its measured structure.", "The remaining notes are on the crystal's structure and ground state.", "r²SCAN puts Cu's and Ag's filled d levels too high, so such a compound's gap is typically 0.6 to 1.1 eV too narrow, and can close."], "structure": {"cell": {"a": 12.092, "b": 5.626, "c": 5.64, "beta": 117.02}, "sites": [["Cu", "4c", 0.2505, 0, 0.2798], ["Cd", "2a", 0, 0.4955, 0], ["Ge", "2b", 0, 0.015, 0.5], ["Se", "4c", 0.1381, 0.7775, 0.8663], ["S", "4c", 0.1313, 0.2344, 0.4021]], "relaxed_in": "r²SCAN", "starting_structure": "a calculated one from the Open Quantum Materials Database"}, "values": {"binding_energy_from_the_valence_band_top_eV": 932.29, "binding_energy_shift_eV": -0.41, "initial_state_part_eV": -1.34, "screening_part_eV": 0.93, "counted_from": "the valence band's top", "reference_counted_from": "the Fermi level"}, "ground_state": {"method": "r²SCAN", "program": "our DFT code", "energy_above_hull_meV_per_atom": 12, "magnetic_order": "none"}, "run_times": {"this_property": ["Our DFT code, r²SCAN DFPT permittivity and Born charges with their ground state (8 atoms, 200 k-points, further k-points of its own for the field's response): 77 s on 16 vCPUs (AMD EPYC).", "pydefect, image-charge correction: 2 s on 4 vCPUs (AMD EPYC).", "Its runs, timed or not, include those on its reference."]}}